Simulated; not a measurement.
{"property": "hyperfine couplings of a paramagnetic defect, as ESR and ENDOR would see them", "host": "quartz-type GeO₂", "formula": "GeO2", "defect": "N on a site of O", "symbol": "N_O", "charge": 0, "spin_S": "1/2", "method": "Every coupling is calculated by DFT, and not measured, in the plane-wave PAW program VASP 6.6.1 (a patched build), with the tensors as in Szász, Hornos, Marsman and Gali (Phys. Rev. B 88, 075202). Each is under its method's name: the screened hybrid HSE06; DD-PBE0, an unscreened hybrid with a share of 1/ε∞ = 0.339 of exact exchange (with ε∞ from r²SCAN in our DFT code); the meta-GGA r²SCAN; or the GGA PBEsol. With less exact exchange a trapped carrier tends to spread further. The cell has 126 sites, on r²SCAN's lattice from our DFT code, with the Γ point alone, a cutoff of 400 eV and the PAW files Ge_d_GW, N and O. The starting structure and the spin came from an earlier search over sites, shapes and spins, in r²SCAN and HSE06 in our DFT code. HSE06 relaxed it at that spin, aiming at forces under 0.05 eV/Å. Each method was then made self-consistent at that one structure and spin, from HSE06's orbitals. The contact term includes VASP's perturbative term for the core's polarisation at N and O, which VASP finds with a GGA's potential in every method. It leaves out the frozen core's polarisation at Ge. The calculation is scalar-relativistic, with no spin–orbit coupling, and so has no g shift and no orbital term. It has no vibrations either. Nuclear spins, moments and abundances are from EasySpin's table, after Stone (IAEA INDC(NDS)-0658 and 0650).", "lab_check": "For nuclei other than transition-metal guests' own, the method passed its check against 73 measured couplings of 45 centres: HSE06's median error in a coupling's size was 7%, with 65 within 30%. DD-PBE0's was 7%, r²SCAN's 10% and PBEsol's 19%. HSE06's median error in 16 measured quadrupole couplings' sizes was 8%, and 58 of 71 centres had the point group of their source's model. Signs weren't checked, and many of the measured values were read from abstracts or from others' tables. Another 8 measured centres have no finished calculation.", "known_error": "In tests in HSE06 on a few centres, the largest coupling of the atom with the most spin changed by up to 7% in a cell twice as large (5 centres, in SiC, AlN, Si₃N₄ and HfO₂), by up to 3% with a higher cutoff and finer grids (9 centres), and by under 1% when relaxed further (10). In the first two of those tests, weaker couplings changed by up to 11% and 6%. All of those were at the Γ point. For five more centres in smaller cells of InGaZnO₄, In₂O₃ and ZnO, three of them at a mean-value point, the higher cutoff and finer grids changed none by over 4%. In narrower gaps the spin reaches further, and the errors are larger: for Se⁺ in Si, in PBEsol, 512 sites on a mesh changed the nearest Si's coupling by about 20%, and a weaker one by over a factor of two. Each PAW file was tested on a few small radicals or free ions, against all-electron X2C in PySCF in the same functional, with the coupling's operator by our own code. Each isotope below has VASP's error in a for the worst test with s-like spin, and for the worst with pure p or d spin, whose a comes from polarisation alone, where there was such a test. Those errors are percentages of the all-electron HSE06 value, and a positive one lies on the side away from zero. With p or d spin, much of r²SCAN's and PBEsol's difference from HSE06 in a is this error in the core's treatment, so b and the atoms' spins compare the functionals more fairly. The field gradients weren't tested in that way. Quadrupole couplings of B, Zn, Ga, Ge and In may be somewhat off. Searching 61 defects again, with three times the random moves, found a lower state at 7 of their 183 stable charges (4%).", "definitions": "Couplings are for H = S·A·I, with the state's whole spin S, and include the sign of the isotope's magnetic moment. The isotropic part a is the contact term. The axial part b is half of the dipolar principal value of largest size, so an axial tensor has a + 2b along its axis and a − b across it. At g = 2, 28.0 MHz splits a line by 1 mT. Vzz is the electric field gradient's principal value of largest size, and η is |Vxx − Vyy|/|Vzz|. In the methods other than HSE06, b and Vzz are from the principal values whose axes lie nearest to HSE06's. An atom's spin is the net spin, in electrons, of all the space that is nearer to it than to any other atom, so a vacancy's is shared among its neighbours. The parts by angular momentum are those within its PAW sphere, which misses much of a diffuse orbital and can take in some of a neighbour's. Places are in Å from the defect's middle. They and the axes are in the Cartesian frame of the primitive cell below. A small v is a vacancy.", "structure_in_HSE06": {"in_words": "One N lies on a 2-fold site of O, with 2 Ge at 1.82 to 1.83 Å.", "atoms_as_element_x_y_z_spin": ["N 0.00 0.00 0.00 0.92", "Ge 0.55 -1.67 -0.49 0.00", "Ge -1.11 0.32 1.42 0.00"]}, "spin_on_all_atoms_by_element": {"HSE06": {"Ge": 0.0, "N": 0.92, "O": 0.07}, "DD-PBE0": {"Ge": 0.0, "N": 0.93, "O": 0.06}, "r²SCAN": {"Ge": 0.0, "N": 0.91, "O": 0.09}, "PBEsol": {"Ge": 0.0, "N": 0.87, "O": 0.13}}, "isotopes": {"¹⁴N": {"I": "1", "γ/2π_MHz/T": 3.078, "Q_barn": 0.02044, "natural_abundance_percent": 99.632, "tests_on_radicals": {"with s-like spin": {"all_electron_a_in_HSE06_MHz": 127, "VASP's_error_percent": {"HSE06": 2, "r²SCAN": 13, "PBEsol": 5}}, "with pure p spin": {"all_electron_a_in_HSE06_MHz": 26.2, "VASP's_error_percent": {"HSE06": 6, "r²SCAN": 67, "PBEsol": 22}}, "VASP's_error_in_b_in_HSE06_percent": 3}}, "⁷³Ge": {"I": "9/2", "γ/2π_MHz/T": -1.49, "Q_barn": -0.19, "natural_abundance_percent": 7.73, "tests_on_radicals": {"with s-like spin": {"all_electron_a_in_HSE06_MHz": -209, "VASP's_error_percent": {"HSE06": -3, "r²SCAN": -4, "PBEsol": 0}}, "with pure p spin": {"all_electron_a_in_HSE06_MHz": -60.2, "VASP's_error_percent": {"HSE06": -12, "r²SCAN": -18, "PBEsol": 1}}, "VASP's_error_in_b_in_HSE06_percent": -1}}, "¹⁷O": {"I": "5/2", "γ/2π_MHz/T": -5.774, "Q_barn": -0.0256, "natural_abundance_percent": 0.038, "tests_on_radicals": {"with s-like spin": {"all_electron_a_in_HSE06_MHz": -275, "VASP's_error_percent": {"HSE06": 3, "r²SCAN": 15, "PBEsol": 6}}, "with pure p spin": {"all_electron_a_in_HSE06_MHz": -58.8, "VASP's_error_percent": {"HSE06": 5, "r²SCAN": 69, "PBEsol": 19}}, "VASP's_error_in_b_in_HSE06_percent": 2}}}, "about_the_shells": "No symmetry was imposed on the runs. The approximate point group has those of the crystal's operations that keep the nearby atoms within 0.07 Å (0.2 Å in a flexible network, if its bonds match), and the main spins and their couplings within 15%, in HSE06 or on a mesh if one was run. Spins and tensors are averaged over it, since the supercell and its k-point often have less symmetry than the defect. Where they split like nuclei by more than that, the group found is too low. A shell is the nuclei of one element that lie about as far from the defect's middle and whose principal values match within about 5% of the largest, by symmetry or by chance. Its values are their mean, and its place, neighbours and axis are those of one of them. Only the defect's own atoms, those with the most spin and the most strongly coupled are given, and none that lies nearly as close to the defect's image in the next cell. The values are for one frozen structure, whose spin can be gathered on fewer atoms than ESR finds. A real centre that hops or tunnels between like distortions shows their average, and one on another of the host's sites may differ.", "approximate_point_group": "C1", "shells": [{"nucleus": "¹⁴N", "count": 1, "role": "the defect's own and the one with the most spin in HSE06", "place_Å": "0.00 0.00 0.00", "neighbours": "2 Ge at 1.82 to 1.83 Å", "spin_on_each_atom": {"HSE06": 0.924, "DD-PBE0": 0.934, "r²SCAN": 0.913, "PBEsol": 0.868}, "spin_in_its_sphere_in_HSE06": {"s": 0.021, "p": 0.575}, "isotropic_a_MHz": {"HSE06": 26.0, "DD-PBE0": 28.4, "r²SCAN": 54.2, "PBEsol": 18.9}, "core's_part_of_a_in_HSE06_MHz": -41.8, "axial_b_MHz": {"HSE06": 41.6, "DD-PBE0": 41.8, "r²SCAN": 41.7, "PBEsol": 38.7}, "principal_values_in_HSE06_MHz": [109, -15.6, -15.5], "axis_of_b_in_HSE06": "0.78 0.06 0.62", "quadrupole_coupling_eQVzz/h_MHz": {"HSE06": 4.41, "DD-PBE0": 4.46, "r²SCAN": 4.3, "PBEsol": 4.0}, "η_in_HSE06": 0.92}, {"nucleus": "⁷³Ge", "count": 2, "place_Å": "0.55 -1.67 -0.49", "from_the_nearest_atom_with_the_most_spin_Å": 1.82, "neighbours": "3 O at 1.74 to 1.75 Å and 1 N at 1.82 Å", "spin_on_each_atom": {"HSE06": 0.002, "DD-PBE0": 0.001, "r²SCAN": -0.001, "PBEsol": 0.002}, "spin_in_its_sphere_in_HSE06": {"s": -0.007, "p": -0.011, "d": 0.009}, "isotropic_a_MHz": {"HSE06": 22.6, "DD-PBE0": 23.6, "r²SCAN": 22.1, "PBEsol": 22.0}, "axial_b_MHz": {"HSE06": -0.55, "DD-PBE0": -0.58, "r²SCAN": -0.55, "PBEsol": -0.5}, "principal_values_in_HSE06_MHz": [23.7, 22.7, 21.5], "quadrupole_coupling_eQVzz/h_MHz": {"HSE06": 17.6, "DD-PBE0": 18.0, "r²SCAN": 17.6, "PBEsol": 17.0}, "η_in_HSE06": 0.51}, {"nucleus": "¹⁷O", "count": 1, "place_Å": "-0.12 0.71 2.80", "from_the_nearest_atom_with_the_most_spin_Å": 2.89, "neighbours": "2 Ge at 1.74 to 1.75 Å", "spin_on_each_atom": {"HSE06": 0.02, "DD-PBE0": 0.018, "r²SCAN": 0.025, "PBEsol": 0.034}, "spin_in_its_sphere_in_HSE06": {"s": 0.001, "p": 0.018}, "isotropic_a_MHz": {"HSE06": -5.83, "DD-PBE0": -6.24, "r²SCAN": -6.76, "PBEsol": -3.97}, "core's_part_of_a_in_HSE06_MHz": 2.93, "axial_b_MHz": {"HSE06": -3.9, "DD-PBE0": -3.52, "r²SCAN": -4.77, "PBEsol": -5.97}, "principal_values_in_HSE06_MHz": [-13.6, -2.01, -1.85], "axis_of_b_in_HSE06": "-0.27 0.18 0.95", "quadrupole_coupling_eQVzz/h_MHz": {"HSE06": -7.52, "DD-PBE0": -7.57, "r²SCAN": -7.23, "PBEsol": -7.18}, "η_in_HSE06": 0.54}, {"nucleus": "¹⁷O", "count": 1, "place_Å": "-0.32 -2.31 -1.87", "from_the_nearest_atom_with_the_most_spin_Å": 2.98, "neighbours": "2 Ge at 1.74 to 1.75 Å", "spin_on_each_atom": {"HSE06": 0.016, "DD-PBE0": 0.015, "r²SCAN": 0.019, "PBEsol": 0.024}, "spin_in_its_sphere_in_HSE06": {"p": 0.015}, "isotropic_a_MHz": {"HSE06": -0.32, "DD-PBE0": -0.78, "r²SCAN": -0.86, "PBEsol": 0.9}, "core's_part_of_a_in_HSE06_MHz": 2.56, "axial_b_MHz": {"HSE06": -3.29, "DD-PBE0": -3.04, "r²SCAN": -3.76, "PBEsol": -4.36}, "principal_values_in_HSE06_MHz": [-6.9, 3.01, 2.93], "axis_of_b_in_HSE06": "-0.07 0.80 0.59", "quadrupole_coupling_eQVzz/h_MHz": {"HSE06": -7.59, "DD-PBE0": -7.63, "r²SCAN": -7.31, "PBEsol": -7.3}, "η_in_HSE06": 0.6}, {"nucleus": "¹⁷O", "count": 1, "place_Å": "-0.13 0.71 -2.87", "from_the_nearest_atom_with_the_most_spin_Å": 2.96, "neighbours": "2 Ge at 1.74 Å", "spin_on_each_atom": {"HSE06": 0.006, "DD-PBE0": 0.006, "r²SCAN": 0.008, "PBEsol": 0.011}, "spin_in_its_sphere_in_HSE06": {"p": 0.005}, "isotropic_a_MHz": {"HSE06": -3.77, "DD-PBE0": -3.62, "r²SCAN": -4.62, "PBEsol": -4.48}, "core's_part_of_a_in_HSE06_MHz": 0.75, "axial_b_MHz": {"HSE06": -1.26, "DD-PBE0": -1.16, "r²SCAN": -1.56, "PBEsol": -1.9}, "principal_values_in_HSE06_MHz": [-6.29, -2.53, -2.48], "axis_of_b_in_HSE06": "-0.23 -0.35 0.91", "quadrupole_coupling_eQVzz/h_MHz": {"HSE06": -7.66, "DD-PBE0": -7.7, "r²SCAN": -7.39, "PBEsol": -7.39}, "η_in_HSE06": 0.55}, {"nucleus": "¹⁷O", "count": 1, "place_Å": "-2.15 1.61 0.89", "from_the_nearest_atom_with_the_most_spin_Å": 2.84, "neighbours": "2 Ge at 1.74 to 1.75 Å", "spin_on_each_atom": {"HSE06": 0.011, "DD-PBE0": 0.009, "r²SCAN": 0.013, "PBEsol": 0.02}, "spin_in_its_sphere_in_HSE06": {"p": 0.01}, "isotropic_a_MHz": {"HSE06": -0.33, "DD-PBE0": -0.55, "r²SCAN": -0.7, "PBEsol": 0.45}, "core's_part_of_a_in_HSE06_MHz": 1.65, "axial_b_MHz": {"HSE06": -2.53, "DD-PBE0": -2.28, "r²SCAN": -3.07, "PBEsol": -3.81}, "principal_values_in_HSE06_MHz": [-5.39, 2.42, 1.98], "axis_of_b_in_HSE06": "-0.31 0.73 0.60", "quadrupole_coupling_eQVzz/h_MHz": {"HSE06": -7.44, "DD-PBE0": -7.49, "r²SCAN": -7.17, "PBEsol": -7.15}, "η_in_HSE06": 0.55}, {"nucleus": "¹⁷O", "count": 1, "place_Å": "-2.80 -1.41 -1.00", "from_the_nearest_atom_with_the_most_spin_Å": 3.29, "neighbours": "2 Ge at 1.74 to 1.75 Å", "spin_on_each_atom": {"HSE06": 0.006, "DD-PBE0": 0.006, "r²SCAN": 0.007, "PBEsol": 0.008}, "spin_in_its_sphere_in_HSE06": {"p": 0.004}, "isotropic_a_MHz": {"HSE06": -3.18, "DD-PBE0": -3.19, "r²SCAN": -3.8, "PBEsol": -3.02}, "core's_part_of_a_in_HSE06_MHz": 0.58, "axial_b_MHz": {"HSE06": -1.03, "DD-PBE0": -0.97, "r²SCAN": -1.21, "PBEsol": -1.27}, "principal_values_in_HSE06_MHz": [-5.24, -2.15, -2.14], "axis_of_b_in_HSE06": "0.73 0.55 0.41", "quadrupole_coupling_eQVzz/h_MHz": {"HSE06": -7.53, "DD-PBE0": -7.56, "r²SCAN": -7.26, "PBEsol": -7.29}, "η_in_HSE06": 0.63}, {"nucleus": "¹⁷O", "count": 1, "place_Å": "2.21 -1.50 -0.99", "from_the_nearest_atom_with_the_most_spin_Å": 2.85, "neighbours": "2 Ge at 1.74 Å", "spin_on_each_atom": {"HSE06": 0.003, "DD-PBE0": 0.003, "r²SCAN": 0.003, "PBEsol": 0.005}, "spin_in_its_sphere_in_HSE06": {"p": 0.002}, "isotropic_a_MHz": {"HSE06": -3.1, "DD-PBE0": -2.96, "r²SCAN": -3.12, "PBEsol": -3.15}, "core's_part_of_a_in_HSE06_MHz": 0.27, "axial_b_MHz": {"HSE06": -0.99, "DD-PBE0": -0.94, "r²SCAN": -1.11, "PBEsol": -1.23}, "principal_values_in_HSE06_MHz": [-5.09, -2.27, -1.96], "axis_of_b_in_HSE06": "-0.52 0.53 0.67", "quadrupole_coupling_eQVzz/h_MHz": {"HSE06": -7.58, "DD-PBE0": -7.61, "r²SCAN": -7.32, "PBEsol": -7.34}, "η_in_HSE06": 0.58}], "agreement_between_methods": {"about": "Each is against HSE06. The overlap is 1 − Σ|s − s′|/Σ(|s| + |s′|) over all atoms, and is 1 where their spins are the same. The counts and the mean are over the shells above that have a principal value of 5 MHz or more in HSE06, and the mean is of the changes' sizes, in the principal value whose axis lies nearest to that of HSE06's largest.", "DD-PBE0": {"overlap_of_the_atoms'_spins": 0.99, "shells_with_the_same_sign_of_a": "8 of 8", "same_strongest_shell": true, "mean_change_in_the_largest_principal_value_percent": 4}, "r²SCAN": {"overlap_of_the_atoms'_spins": 0.98, "shells_with_the_same_sign_of_a": "8 of 8", "same_strongest_shell": true, "mean_change_in_the_largest_principal_value_percent": 18}, "PBEsol": {"overlap_of_the_atoms'_spins": 0.94, "shells_with_the_same_sign_of_a": "6 of 8", "same_strongest_shell": true, "mean_change_in_the_largest_principal_value_percent": 16}}, "host_crystal": {"space_group": "P3_121", "primitive_cell_Å": ["4.9873 0.0000 0.0000", "-2.4936 4.3191 0.0000", "0.0000 0.0000 5.6746"], "supercell_matrix": [[0, 1, -2], [2, -1, 0], [-3, -2, 0]], "nearest_image_Å": 12.4}, "run_times": ["a rough start in PBEsol or PBEsol+U, an HSE06 relaxation, and the couplings in HSE06 and then in the three other methods, in VASP (126 atoms): 4,262 s on 16 vCPUs (Intel Xeon)."]}